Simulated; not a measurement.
{"formula": "Ni12Ga3Sn", "space_group": "P4/mmm", "property": "Bader charges", "method": {"name": "r²SCAN, with Bader's analysis of the density", "program": "our DFT code", "known_error": "In our tests on over 100 crystals, our DFT code's and VASP's mean charges of an element differed by 0.01 e in the median, and by about 0.3 e at most, in perchlorates, where our DFT code's match a calculation with all the electrons."}, "notes": ["Sites are numbered by element in the order of the structure's list, and are given only where an element's atoms differ by 0.05 e or more.", "A Bader charge is not an oxidation state: in a salt it's usually smaller, and in an alloy it also counts how the atoms share the space.", "Our own script averages the atoms' charges, and gives any maximum of the density on a bond between two like atoms of a non-metal or metalloid to those atoms.", "Electrons between the atoms, as in an electride, count as an atom's unless the density has a maximum there.", "The values leave out spin–orbit coupling."], "caution": "The crystal's structure or ground state is in some doubt; see the notes after the results.", "values": {"mean_charges_e": {"Ni": -0.16, "Ga": 0.45, "Sn": 0.6}, "charges_of_unlike_sites_e": {"Ni1": -0.14, "Ni2": -0.24, "Ni3": -0.13, "Ni4": -0.16, "Ni5": -0.17}, "mean_basin_volumes_Å3": {"Ni": 11.3, "Ga": 11.0, "Sn": 14.4}}, "structure": {"cell": {"a": 3.591, "c": 14.214}, "sites": [["Ni", "1a", 0, 0, 0], ["Ni", "1b", 0, 0, 0.5], ["Ni", "2g", 0, 0, 0.2446], ["Ni", "4i", 0, 0.5, 0.1223], ["Ni", "4i", 0, 0.5, 0.3658], ["Ga", "1c", 0.5, 0.5, 0], ["Ga", "2h", 0.5, 0.5, 0.244], ["Sn", "1d", 0.5, 0.5, 0.5]], "relaxed_in": "r²SCAN", "starting_structure": "a calculated one from the Materials Project"}, "ground_state": {"method": "r²SCAN", "program": "our DFT code", "energy_above_hull_meV_per_atom": 8, "magnetic_order": "ferromagnetic", "kind_of_order_is_decided_in_this_method": false}, "notes_on_the_results": {"notes": ["The remaining notes are on the crystal's structure and ground state.", "The magnetic order is undecided, since the lowest states are too close to rank with confidence. DFT often gives a metal weak moments that the real one lacks, so this one's may not be real."]}, "run_times": {"this_property": ["Our DFT code, r²SCAN single point with Bader charges (16 atoms, 1,352 k-points, spin-polarised): 3.6 min on 16 vCPUs (Intel Xeon)."]}}